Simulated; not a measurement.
{"formula": "Sr4PtN", "space_group": "C2/c", "property": "optical response and colour of a metal", "method": {"name": "r²SCAN", "program": "dft", "known_error": "In our tests on 21 metals, its reflectance near 633 nm missed the measured one by 4 percentage points in the median, but by 19 to 28 in copper, TiN and AuAl₂, and in an earlier test by 38 in VN."}, "notes": ["The spectrum is that of independent particles, without local fields or spin–orbit coupling. The free electrons' damping isn't calculated, but taken as 0.1 eV. The transitions between bands are smeared by 0.1 eV, and their lifetimes, which would smooth peaks and dips, are left out.", "A reflectance is a flat surface's at normal incidence, and the colour is that of its mirror reflection in daylight. They and ε are means over polarisations. The film is free-standing and has that mean ε, and the sunlight is AM1.5G. The sphere is far smaller than the wavelength, and a value for a range is a mean over photon energy. The dip is the lowest clear local minimum from 390 to 750 nm, and its place is only rough.", "The lowest plasmon is taken as the first energy at which ε₁ rises through zero with an ε₂ under 2, or under 5 if that zero is sharp. The strongest peak of energy loss can lie far higher. Over 8 eV ε₁ often grazes zero, so the plasmon can be many eV wide, and another zero could have counted. Its energy hasn't been tested against measurement."], "structure": {"cell": {"a": 8.947, "b": 15.007, "c": 6.751, "beta": 126.89}, "sites": [["Sr", "8f", 0.1425, 0.1975, 0.1482], ["Sr", "8f", 0.2402, 0.0343, 0.7125], ["Pt", "4e", 0, 0.6283, 0.25], ["N", "4e", 0, 0.0728, 0.25]], "relaxed_in": "r²SCAN", "starting_structure": "a calculated one from the Alexandria database"}, "values": {"unscreened_plasma_energy_of_free_electrons_eV": 2.18, "least_unscreened_plasma_energy_over_polarisations_eV": 1.25, "polarisation_of_plasmon_and_onset": "in the direction in which the crystal conducts best", "lowest_plasmon_eV": 8.78, "interband_onset_eV": null, "reflectance_percent": {"450 nm": 27, "550 nm": 29, "633 nm": 32, "650 nm": 34}, "permittivity_at_633_nm": {"ε1": 0.5, "ε2": 6.0}, "dip_in_reflectance": {"wavelength_nm": 400, "reflectance_percent": 25}, "interband_ε2": {"0.5 eV": 25, "0.75 eV": 30, "1 eV": 15, "1.25 eV": 11, "1.5 eV": 8.6, "2 eV": 5.8, "3 eV": 4.7, "5 eV": 3.4}, "colour_CIELAB": {"L*": 61, "a*": 1, "b*": 4, "C*": 4}, "sunlight_absorbed_by_an_opaque_piece_percent": 59, "daylight_through_a_10_nm_film_percent": 57, "width_of_hyperbolic_range_eV": 0.0, "absorption_of_a_small_sphere_in_water_um2_per_um3": {"400 to 700 nm": 26, "700 to 1350 nm": 14}, "mean_interband_ε2_from_800_to_2500_nm": 18}, "ground_state": {"method": "r²SCAN", "program": "dft", "energy_above_hull_meV_per_atom": 108, "magnetic_order": "none"}, "notes_on_the_results": {"notes": ["The free electrons' plasma energy is 2.18 eV (2.9 at 3° from c, 2.1 nearly perpendicular to the bc plane and 1.3 along b). The plasmon is given for light polarised in the direction in which the crystal conducts best. That polarisation's ε₁ first rises through zero at 1.89 eV, but with an ε₂ of 4.8 that is too damped to count as a plasmon. With such a loss a zero counts only if its width is under a fifth of its energy, and this one's width is 1.58 eV. The lowest zero that is sharp, or has little loss, is the plasmon at 8.78 eV.", "Up to 8 eV, the mean ε₂ of the transitions between bands has local peaks of 30 at 0.7 eV and 6.1 at 3.4 eV. For light polarised in the direction in which the crystal conducts best, the ε₂ of the transitions between bands is already over 1 at 0.3 eV, the lowest energy that is looked at, so no onset is given. A clear window, in which it stays under 1 just above the plasmon, is looked for only where the plasmon lies under 5 eV.", "At 633 nm, by axis, ε is −0.47 + 5.5i nearly perpendicular to the ab plane, −0.13 + 6.4i along b and 2.1 + 6.2i at 3° from a. Depending on the polarisation, the reflectance runs from 31 to 35%, a contrast of 5 points by the unrounded values.", "The absorption of a small sphere of it in water has no strong, clear peak between 0.5 and 5 eV, but rises to 75 μm² per μm³ by 5 eV. The sphere's plasmon needs ε₁ near −3.5 and a small ε₂.", "From 4.19 eV to 6.54 eV, ε₁ is negative for one polarisation and positive for another, and that is the widest of several such stretches. But to count as hyperbolic it has to be larger in size than ε₂ in both, and no such range is 0.05 eV wide. Within that stretch it comes nearest at 5.00 eV, where ε is −0.84 + 3.9i at 48° from a and 0.71 + 2.8i at 11° from c."]}, "run_times": {"this_property": ["r²SCAN single point with independent-particle optics (12 atoms, 168 k-points, 84-point k-mesh for the optics, 212 bands, k·p interpolation between the k-points): 79 s on 16 vCPUs (Intel Xeon)."]}}